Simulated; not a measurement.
{"material": "amorphous Zr₅₀Bi₂₈Ti₂₂ oxide", "nominal_atomic_percent": {"Bi": 9.79, "O": 65.03, "Ti": 7.69, "Zr": 17.48}, "how_its_cells_were_made": "The learned potential PET-MAD-S 1.6 cooled 6 melts of about 102 atoms (starting temperature 3700 to 4300 K) at 82 to 95 K/ps, with its pressure corrected to DFT's, to 45% of their starting temperature, and then to 300 K in a few ps. VASP, in r²SCAN+rVV10 without spin, then relaxed each glass's atoms and volume at 0 K. Springs kept the hot anions from pairing. So fast a quench leaves more disorder than a real glass has, and the composition may really crystallise or unmix.", "cell": "Number 6 of 6. One cell's values scatter about the glass's.", "atoms_in_the_cell": {"Bi": 10, "O": 67, "Ti": 8, "Zr": 18}, "structure": {"method": "A learned potential's quench, last relaxed in r²SCAN+rVV10 by our DFT code.", "cubic_cell_side_angstrom": 11.143, "positions_angstrom": {"Bi": [[2.18, 10.01, 9.56], [3.83, 8.71, 6.93], [4.62, 3.23, 4.04], [10.43, 6.81, 4.8], [4.99, 7.79, 10.31], [7.2, 5.33, 2.33], [5.73, 8.7, 4.01], [2.32, 5.85, 9.79], [4.4, 3.88, 7.46], [2.51, 5.68, 2.83]], "O": [[8.24, 3.65, 7.59], [0.72, 8.03, 9.44], [3.02, 3.72, 11.14], [7.27, 0.88, 1.8], [9.56, 0.05, 5.32], [4.66, 10.08, 2.45], [10.02, 7.72, 0.23], [6.73, 7.35, 9.15], [11.13, 5.14, 10.16], [0.74, 4.62, 2.07], [6.5, 4.41, 4.17], [4.72, 5.53, 10.03], [5.89, 1.08, 3.85], [7.13, 0.13, 6.01], [2.39, 10.41, 7.29], [0.12, 3.34, 4.83], [3.37, 7.62, 8.96], [2.16, 2.52, 2.85], [9.1, 6.58, 8.62], [4.48, 1.0, 7.41], [6.14, 5.15, 6.92], [1.87, 10.05, 4.22], [0.54, 8.26, 6.03], [7.13, 0.1, 8.79], [4.67, 10.19, 5.5], [7.57, 9.88, 3.56], [5.92, 2.46, 9.6], [9.55, 3.98, 1.8], [0.24, 0.81, 3.4], [2.66, 8.84, 0.34], [10.17, 8.99, 4.08], [3.21, 0.84, 10.25], [5.84, 10.85, 11.13], [5.94, 7.99, 6.32], [9.42, 1.57, 2.54], [6.88, 3.44, 0.91], [0.55, 9.24, 1.97], [1.22, 6.8, 1.09], [0.4, 1.92, 0.86], [5.69, 2.73, 5.92], [3.41, 1.33, 4.98], [7.18, 7.43, 2.92], [9.01, 3.42, 10.06], [3.33, 7.64, 3.24], [4.55, 1.95, 1.33], [1.27, 5.84, 4.61], [4.72, 9.7, 8.76], [3.43, 4.34, 5.52], [10.64, 10.01, 7.28], [8.49, 2.52, 5.07], [9.2, 10.21, 1.26], [8.86, 9.28, 9.26], [2.54, 5.23, 7.81], [10.99, 3.39, 7.42], [8.37, 5.84, 0.1], [11.12, 5.95, 7.19], [0.41, 10.34, 10.84], [8.77, 1.02, 10.6], [2.28, 0.17, 1.92], [9.29, 1.16, 7.74], [8.72, 8.36, 6.7], [5.11, 5.2, 1.68], [2.28, 2.65, 7.24], [7.51, 8.49, 0.42], [9.78, 6.71, 2.62], [8.35, 5.63, 5.77], [0.88, 0.79, 5.77]], "Ti": [[2.0, 0.76, 3.76], [5.52, 0.46, 1.75], [0.09, 9.97, 5.33], [8.34, 7.34, 10.32], [2.58, 1.01, 6.64], [7.38, 4.09, 5.83], [5.43, 0.67, 5.73], [0.6, 8.38, 0.28]], "Zr": [[7.99, 0.72, 3.91], [5.07, 0.52, 9.33], [5.06, 3.95, 0.09], [8.55, 2.47, 0.86], [10.23, 1.96, 6.08], [2.46, 1.97, 0.74], [9.94, 4.65, 8.61], [7.29, 6.87, 7.17], [2.68, 9.27, 2.35], [8.82, 8.55, 2.4], [8.58, 10.39, 7.29], [1.33, 4.5, 6.32], [7.94, 2.14, 8.92], [10.6, 7.99, 7.84], [10.49, 5.65, 0.94], [7.89, 10.36, 10.7], [11.12, 2.93, 2.84], [10.98, 0.01, 1.46]]}}, "density": {"method": "The volume that VASP's r²SCAN+rVV10 gave after the learned potential's quench.", "known_error": "It was 4% from the measured density (root mean square) in 45 oxide glasses and dense films.", "g_per_cm3": 6.22}, "thermal_conductivity": {"method": "Calculated by the harmonic theory of Allen and Feldman, in r²SCAN+rVV10 without spin, by our plane-wave PAW DFT code. That relaxed the cell's atoms again at its volume, to 0.003 eV/Å, and found its force constants by perturbation theory, at 500 eV and Γ. They were interpolated to 4×4×4 wavevectors, with the long-ranged forces of the Born charges. A mode's diffusivity sums its couplings to the others by the heat flux, and we gave that sum's delta function a Gaussian's standard deviation of 1 meV, which is four spacings of the lower half of the modes. The modes have Bose–Einstein statistics, and the structure is frozen at every temperature. Anharmonicity, the long free paths of sound waves, any electrons' heat and a film's interfaces are left out.", "known_error": "It usually reads low, and it failed its check on films. For about 55 bulk oxide glasses at room temperature, it gave a median 0.8 of the measured value, and 0.65 to 1.1 for eight in ten. About a quarter of those were measured as diffusivities, which we multiplied by our own heat capacities. For 19 oxide and nitride films the median was 0.8 too, but that range was 0.5 to 1.6, and it predicted the changes between one laboratory's films no better than assuming none. In–Zn and In–Ga–Zn oxides read 0.45 to 0.75, and no oxide of Hf or Zr could be checked. Other temperatures are nearly unchecked, and the cold values can be much lower still, as Si₃N₄'s was at 100 K.", "at_300_k_w_per_m_k": 0.859, "along_x_y_and_z_at_300_k_w_per_m_k": [0.84, 0.91, 0.826], "by_temperature_w_per_m_k": {"100 K": 0.4, "150 K": 0.576, "200 K": 0.705, "250 K": 0.795, "300 K": 0.859, "400 K": 0.936, "500 K": 0.979, "600 K": 1.0}}, "dielectric_response": {"method": "Perturbation theory in r²SCAN+rVV10 by our DFT code, on a shifted 2×2×2 mesh, with the ions' part from the harmonic modes at Γ. One soft mode can dominate that part in a cell.", "known_error": "These weren't themselves checked against measurements. In 356 oxide cells both constants were a median 2% above those of a method in VASP, whose static constant erred by about 25% against measured oxides. That one was 1.6 to 1.8 times too high for five of nine films with much La or Zr, and only 0.4 to 0.6 of the four highest measured constants, those of Nb₂O₅, SrTa₂O₆, LaLuO₃ and a bismuth borate.", "electronic_dielectric_constant": 5.14, "static_dielectric_constant": 31.6, "mean_born_charges_e": {"Bi": 4.44, "O": -2.67, "Ti": 4.91, "Zr": 5.3}}, "run_times": ["r²SCAN+rVV10 relaxation, perturbation theory with a field and Allen–Feldman sums in our DFT code (103 atoms): 742 s on 16 vCPUs (AMD EPYC)."]}